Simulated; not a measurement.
{"formula": "Zr2AgC", "space_group": "Cmcm", "property": "Bader charges", "method": {"name": "r²SCAN, with Bader's analysis of the density", "program": "our DFT code", "known_error": "In our tests on over 100 crystals, our DFT code's and VASP's mean charges of an element differed by 0.01 e in the median, and by about 0.3 e at most, in perchlorates, where our DFT code's match a calculation with all the electrons."}, "notes": ["A Bader charge is not an oxidation state: in a salt it's usually smaller, and in an alloy it also counts how the atoms share the space.", "Our own script averages the atoms' charges, and gives any maximum of the density on a bond between two like atoms of a non-metal or metalloid to those atoms.", "Electrons between the atoms, as in an electride, count as an atom's unless the density has a maximum there."], "values": {"mean_charges_e": {"Zr": 1.6, "Ag": -1.0, "C": -2.2}, "mean_basin_volumes_Å3": {"Zr": 14.6, "Ag": 23.6, "C": 14.7}}, "structure": {"cell": {"a": 3.28, "b": 17.525, "c": 4.697}, "sites": [["Zr", "4c", 0, 0.1069, 0.25], ["Zr", "4c", 0, 0.2888, 0.25], ["Ag", "4c", 0, 0.4573, 0.25], ["C", "4c", 0, 0.6962, 0.25]], "relaxed_in": "r²SCAN", "starting_structure": "a calculated one from the Open Quantum Materials Database"}, "ground_state": {"method": "r²SCAN", "program": "our DFT code", "energy_above_hull_meV_per_atom": 2, "magnetic_order": "none"}, "run_times": {"this_property": ["Our DFT code, r²SCAN single point with Bader charges (8 atoms, 640 k-points): 29 s on 4 vCPUs (AMD EPYC)."]}}